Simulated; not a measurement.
{"property": "core-level binding energies and their shifts (XPS)", "molecule": "RuCpEt(CO)2", "molecule_name": "dicarbonyl(cyclopentadienyl)(ethyl)ruthenium", "structure_from": "One conformer of a single free molecule, which r²SCAN+rVV10 in our DFT code relaxed from the learned potential OrbMol's. Some such vapours are largely dimers, and some of these compounds may never have been made.", "series": ["Core levels of compounds of Ru, as free molecules, changing the ligands"], "definition": "A binding energy is the energy that takes one electron out of that atom's core shell, with the other electrons relaxed and the nuclei held, as in the main line of an X-ray photoelectron spectrum (XPS). It counts from the vacuum level. A shift is this line less the other, so that a positive one is a higher binding energy. Its initial-state part is the change in the depth of the shell's Kohn–Sham level without a hole, and its final-state part is the rest, which is negative where the hole is better screened. Satellites, multiplets and vibrations are left out.", "method": "Plane-wave PAW DFT in VASP 6.6.1, in r²SCAN, HSE06, RPBE and PBEsol, all on that one structure, with a cutoff of 450 eV, real-space projectors, Gaussian smearing of 0.05 eV and a cube 17 Å wide, with the Coulomb kernel cut off. The PAW files are Ru, C, H and O. Each energy is the difference of two self-consistent total energies, with and without the hole (ΔSCF). The hole is spherical and has no spin, and the rest of the core is frozen. The runs have no spin. The electron leaves the molecule. With a hole the bands' fillings are held, with few or no empty bands, so VASP's warnings of too few bands and of their order are expected. The energy is minimised until a step gains under 3 meV, or for at most 40 steps (twice, if those still gain over 30), in PBEsol from the ground state's orbitals, and then in each other functional from the last one's. That aims at the state which grows out of the ground state, though where the hole pulls an empty level down, electrons can drift into it. Charges are Bader's, from critic2, and count the hole's own. They're only a rough guide to a shift, since a hole makes its atom's basin swell, and the border between two atoms of one element moves easily.", "scale": "The calculation gives only differences, so each functional is made to match one measured line of each element, which no shift depends on: Ru 3d5/2 at 280 eV from the Fermi level in ruthenium (as given by the X-Ray Data Booklet), with HSE06 made to match r²SCAN on RuCp2 gas instead; C 1s at 290.84 eV in CH4 gas (as given by Wang and Chong, 2025); O 1s at 539.9 eV in H2O gas (as given by Ozaki et al., 2016). ", "known_errors": "Our lab check was on free molecules. r²SCAN missed 90 measured shifts between two gases or two atoms of one by 0.14 eV on average, or 7% of their mean size (HSE06 by 0.16 eV, RPBE by 0.21 eV and PBEsol by 0.17 eV), and by 0.8 at most, and had the right sign in 86 of the 86 of 0.2 eV or more. That met our own marks. It didn't cover all of this molecule's elements. A transition metal's own line in a compound is less sure: r²SCAN missed 6 measured shifts of Ti, Cr, Fe and Co between gases by 0.45 eV on average, or 18% (HSE06 by 0.30 eV). The scale of Ru is set in a metallic crystal, and carries over to other materials less well. On such scales r²SCAN's binding energies of gases were off from measurements by -0.1 to +0.1 eV for Sn, -1.2 to -0.3 eV for Ti, -1.1 to -0.3 eV for Cr, +0.3 to +0.4 eV for Fe and +0.2 to +0.9 eV for Co (at most 0.3%), and no other element was tested. A distance between such a line and another element's has that error too, and shifts between like compounds should be surer. On the molecules by which we chose the PAW files, r²SCAN's shifts differed on average from those of all-electron PySCF, whose whole core relaxes, by 0.34 eV for Ru (5%; 3 molecules; 0.07 eV in the final-state part alone), 0.05 eV for C (1%; 10 molecules; 0.03 eV in the final-state part alone) and 0.03 eV for O (2%; 8 molecules; 0.05 eV in the final-state part alone). A line also depends on its structure: bonds 0.02 Å shorter moved one molecule's Hf 4f by 0.22 eV.", "lines": [{"line": "Ru 3d5/2", "atom": "Ru1", "which_is": "Ru bonded to 8 C", "atoms_like_it_with_itself": 1, "bond_lengths_ang": {"C": "1.85 to 2.30"}, "binding_energy_eV": {"r²SCAN": 287.28, "HSE06": 287.19, "RPBE": 287.07, "PBEsol": 287.08}, "shifts": [{"from": "free RuCp2's Ru bonded to 10 C", "eV": {"r²SCAN": 1.51, "HSE06": 1.43, "RPBE": 1.41, "PBEsol": 1.37}, "initial-state_part_in_r²SCAN_eV": 1.57, "final-state_part_in_r²SCAN_eV": -0.06}], "in_r²SCAN": {"bader_charge_without_and_with_the_hole_e": [0.75, 0.41]}}, {"line": "C 1s", "atom": "C2", "which_is": "C bonded to H, 2 C and Ru", "atoms_like_it_with_itself": 5, "bond_lengths_ang": {"H": [1.08], "C": [1.41, 1.43], "Ru": [2.29]}, "binding_energy_eV": {"r²SCAN": 290.77, "HSE06": 290.84, "RPBE": 290.67, "PBEsol": 290.87}, "shifts": [{"from": "free CH4's C bonded to 4 H", "eV": {"r²SCAN": -0.07, "HSE06": 0.0, "RPBE": -0.17, "PBEsol": 0.03}, "initial-state_part_in_r²SCAN_eV": 1.66, "final-state_part_in_r²SCAN_eV": -1.73}], "in_r²SCAN": {"bader_charge_without_and_with_the_hole_e": [-0.12, -1.22], "range_of_the_like_atoms'_initial-state_shifts_from_this_one_eV": [-0.09, 0.03]}}, {"line": "C 1s", "atom": "C3", "which_is": "C bonded to 3 H and C", "atoms_like_it_with_itself": 1, "bond_lengths_ang": {"H": [1.09, 1.09, 1.1], "C": [1.52]}, "binding_energy_eV": {"r²SCAN": 290.13, "HSE06": 290.1, "RPBE": 290.07, "PBEsol": 290.16}, "shifts": [{"from": "free CH4's C bonded to 4 H", "eV": {"r²SCAN": -0.71, "HSE06": -0.74, "RPBE": -0.77, "PBEsol": -0.68}, "initial-state_part_in_r²SCAN_eV": 0.19, "final-state_part_in_r²SCAN_eV": -0.9}], "in_r²SCAN": {"bader_charge_without_and_with_the_hole_e": [0.09, -1.09]}}, {"line": "C 1s", "atom": "C4", "which_is": "C bonded to 2 H, C and Ru", "atoms_like_it_with_itself": 1, "bond_lengths_ang": {"H": [1.09, 1.09], "C": [1.52], "Ru": [2.15]}, "binding_energy_eV": {"r²SCAN": 289.43, "HSE06": 289.42, "RPBE": 289.4, "PBEsol": 289.6}, "shifts": [{"from": "free CH4's C bonded to 4 H", "eV": {"r²SCAN": -1.41, "HSE06": -1.42, "RPBE": -1.44, "PBEsol": -1.24}, "initial-state_part_in_r²SCAN_eV": 0.45, "final-state_part_in_r²SCAN_eV": -1.86}], "in_r²SCAN": {"bader_charge_without_and_with_the_hole_e": [-0.14, -1.06]}}, {"line": "C 1s", "atom": "C5", "which_is": "C bonded to O and Ru", "atoms_like_it_with_itself": 2, "bond_lengths_ang": {"O": [1.15], "Ru": [1.85]}, "binding_energy_eV": {"r²SCAN": 292.68, "HSE06": 293.11, "RPBE": 292.38, "PBEsol": 292.67}, "shifts": [{"from": "free CH4's C bonded to 4 H", "eV": {"r²SCAN": 1.84, "HSE06": 2.27, "RPBE": 1.54, "PBEsol": 1.83}, "initial-state_part_in_r²SCAN_eV": 3.39, "final-state_part_in_r²SCAN_eV": -1.55}], "in_r²SCAN": {"bader_charge_without_and_with_the_hole_e": [0.97, 0.36]}}, {"line": "O 1s", "atom": "O6", "which_is": "O bonded to C", "atoms_like_it_with_itself": 2, "bond_lengths_ang": {"C": [1.15]}, "binding_energy_eV": {"r²SCAN": 538.78, "HSE06": 538.85, "RPBE": 538.61, "PBEsol": 538.8}, "shifts": [{"from": "free H2O's O bonded to 2 H", "eV": {"r²SCAN": -1.12, "HSE06": -1.05, "RPBE": -1.29, "PBEsol": -1.1}, "initial-state_part_in_r²SCAN_eV": 1.45, "final-state_part_in_r²SCAN_eV": -2.57}], "in_r²SCAN": {"bader_charge_without_and_with_the_hole_e": [-1.16, -0.68]}}], "agreement_of_the_functionals": {"shifts_whose_sign_they_agree_on": 5, "shifts_whose_sign_they_disagree_on": 0, "other_shifts_within_0.1_eV_of_zero_in_one_or_more": 1, "their_mean_span": "0.27 eV, or 24% of the shifts' mean size"}, "structure": {"about": "In Å. The atoms with lines are numbered.", "atoms": ["Ru1 0.00 0.00 0.00", "C2 1.58 -0.22 1.65", "C3 -1.83 2.21 -1.15", "C4 -1.92 0.88 -0.42", "C5 0.20 -0.22 -1.82", "O6 0.35 -0.35 -2.96", "C 1.34 1.78 0.52", "C 2.13 0.58 0.62", "C 0.45 0.47 2.20", "C 0.32 1.70 1.51", "H 1.51 2.60 -0.16", "H 2.98 0.34 0.01", "H 1.95 -1.18 1.96", "H -0.17 0.13 3.01", "H -0.45 2.44 1.68", "H -2.83 2.64 -1.29", "H -1.39 2.09 -2.14", "H -1.23 2.94 -0.61", "H -2.54 0.18 -0.98", "H -2.39 1.00 0.56", "C -0.86 -1.63 0.10", "O -1.38 -2.66 0.19"]}, "run_times": ["the ground state of a molecule in VASP, in PBEsol and then RPBE and then r²SCAN and then HSE06 (22 atoms): 305 s on 16 vCPUs (AMD EPYC).", "a core hole of a molecule in VASP, in PBEsol and then RPBE and then r²SCAN and then HSE06, 6 runs (22 atoms): 168 to 407 s each on 16 vCPUs (AMD EPYC, Intel Xeon)."]}